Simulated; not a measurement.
{"formula": "MgSe", "space_group": "P6_3mc", "property": "point defect", "of": {"defect": "Ce on Mg's site"}, "method": {"name": "HSE06 supercell at one k-point, with the atoms held where r²SCAN+rVV10 left them after a search in PBEsol, and corrected for its size", "program": "VASP 6.6.1, with our DFT code for the band gap and the permittivities, and pydefect 0.10.1 for the correction", "known_error": "Levels of a 4f shell weren't checked against measurement, but in r²SCAN Eu's lay 1.1 and 2.9 eV nearer the valence band, in two crystals, than an empirical model of spectra puts them."}, "notes": ["Charges from +2 to 0 were calculated, in a supercell of 48 atoms whose images lie 10.8 Å apart. There, at one mean-value k-point, away from Γ, VASP relaxed nine defect structures with PBEsol, and then, with r²SCAN+rVV10, the best at each charge that the defect held. A relaxation stops, often at its first step in the second functional, once it is predicted to gain under 4 meV more in the first or 8 meV in the second, and that gain is counted. One that runs out of steps may have up to 50 meV left. The size correction (after Kumagai and Oba) uses a static permittivity of 6.5 to 7.0 by axis.", "Where Ce has a partly filled d or f shell, its levels are less sure, since its structures and spins are r²SCAN's, and a hybrid too can misplace such a shell. Spin–orbit coupling is left out, though it is strong in the f shell of Ce.", "Only the nearest neighbours are listed, so longer bonds may be left out.", "The remaining notes are on the crystal's structure and ground state.", "A real form can lie above another if it is made at high pressure or temperature. DFT can also misrank two forms, as r²SCAN puts rutile above anatase, and hcp Co above bcc.", "The gap in r²SCAN+rVV10 is typically 20 to 30% too narrow, by our tests."], "caution": "Some of these results are doubtful; see the notes after them.", "structure": {"cell": {"a": 4.208, "c": 6.791}, "sites": [["Mg", "2b", "1/3", "2/3", 0], ["Se", "2b", "1/3", "2/3", 0.3787]], "relaxed_in": "r²SCAN+rVV10", "starting_structure": "a calculated one from the Materials Project"}, "values": {"host_band_gap_eV": 3.69, "stable_charges": [1, 0], "further_charges_may_be_stable": true, "transition_levels": [{"charges": "+1/0", "above_valence_band_eV": null, "below_conduction_band_eV": null}]}, "ground_state": {"method": "r²SCAN+rVV10", "program": "our DFT code", "energy_above_hull_meV_per_atom": 19, "magnetic_order": "none"}, "notes_on_the_results": {"notes": ["VASP then ran HSE06 on three of the defect's structures and on the perfect cell, with the atoms held. Those are the states that were stable in r²SCAN or might become so, and the hybrid hasn't tested any other charge. The valence-band top is the perfect cell's highest level, moved by r²SCAN's step from its k-point to the true top, and the gap of 3.7 eV is HSE06's by our DFT code.", "As the Fermi level rises through the gap, the defect's charge goes from +1 to 0. (+1/0) isn't settled: at a charge of 0, a further electron may well be held like the one before it, but this method can't show by how much. It isn't known whether the defect can turn negative.", "Counting from the valence-band top, the study from r²SCAN+rVV10's energies, in the same gap, has (+2/+1) at 0.26 eV; (+1/0) at 3.34 eV.", "At a charge of +1, with one unpaired electron and 98% of the atoms' spin on one Ce, it has 5 Se at 2.84 to 3.35 Å, where Mg had 4 Se at 2.57 Å, and lies 0.5 Å off the site.", "These further numbers aren't settled. By HSE06's own states, at +2, +1 and 0, (+1/0) lies 0.06 eV inside the conduction band.", "HSE06 often makes so wide a gap too narrow, by a few tenths of an eV or, in the widest, by over 2 eV, so levels may lie further from one edge or both than is given, and one just inside the true gap may be missed.", "The remaining notes are on the crystal's structure and ground state.", "The crystal lies 19 meV per atom above another structure of this formula, a measured one (COD 9008673) in space group Fm-3m."]}, "run_times": {"this_property": ["Our DFT code, r²SCAN single point, 2 runs (4 atoms): 3 s (144 k-points) and 4 s (486 k-points) on 4 vCPUs (AMD EPYC).", "Our DFT code, r²SCAN single point with band energies, 3 runs (4 atoms): from 2 s (144 k-points, bands at 3 k-points) to 5 s (144 k-points, bands at 64 k-points) on 4 vCPUs (AMD EPYC), summing to 10 s.", "Our DFT code, HSE06 single point with band energies (4 atoms, 75 k-points, bands at 1 k-point): 11 s on 16 vCPUs (Intel Xeon).", "Our DFT code, r²SCAN DFPT Γ-point phonons, permittivity and Born charges with their ground state (4 atoms, 144 k-points, 144-point k-mesh for the field's response in a reduced basis): 48 s on 4 vCPUs (AMD EPYC).", "pydefect, finite-size charge corrections, 8 runs: 2 to 3 s each on 4 vCPUs, summing to 18 s.", "Its runs, timed or not, include those on the perfect crystal, and the semilocal search for the defect's structures."]}}